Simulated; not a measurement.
{"formula": "SrPd5", "space_group": "P6/mmm", "property": "plasma frequency and Fermi velocity", "method": {"name": "r²SCAN", "program": "The DFT code and BoltzTraP2 26.3.1", "known_error": "In our tests on 28 metals, its plasma frequencies missed the measured ones by 13% in the median and were mostly too high, most of all in the magnets Fe and FeSn, at 1.7 and 2.6 times the measured."}, "notes": ["BoltzTraP2 interpolated the bands from 363 irreducible k-points. The sums over the Fermi surface are at 300 K, without spin–orbit coupling. The plasma frequency is Drude's, unscreened. All electrons are taken to have one mean free path λ, which isn't calculated. Correlations that make electrons heavier are left out."], "structure": {"cell": {"a": 5.413, "c": 4.388}, "sites": [["Sr", "1a", 0, 0, 0], ["Pd", "2c", "1/3", "2/3", 0], ["Pd", "3g", 0.5, 0, 0.5]], "relaxed_in": "r²SCAN", "starting_structure": "a measured one from the Crystallography Open Database"}, "values": {"plasma_frequency_eV": 4.51, "rms_fermi_velocity_1e5_m_per_s": 4.05, "resistivity_times_mean_free_path_1e-16_ohm_m2": 10.6, "lowest_plasma_frequency_eV": 4.13, "highest_plasma_frequency_eV": 5.18, "resistivity_times_mean_free_path_along_best_axis_1e-16_ohm_m2": 7.45, "resistivity_times_mean_free_path_along_worst_axis_1e-16_ohm_m2": 13.3}, "ground_state": {"method": "r²SCAN", "program": "dft", "energy_above_hull_meV_per_atom": 0, "magnetic_order": "none"}, "notes_on_the_results": {"notes": ["The plasma frequency is 4.13 eV in the ab plane and 5.18 along c, with a root mean square of 4.51.", "The resistivity times λ is 13.3 × 10⁻¹⁶ Ω m² in the ab plane and 7.45 along c, with a harmonic mean of 10.6."]}, "run_times": {"this_property": ["r²SCAN single point with band energies, 2 runs (6 atoms, 576 k-points): 16 s (bands at 72 k-points) and 21 s (bands at 152 k-points) on 4 vCPUs (Intel Xeon).", "r²SCAN single point with band energies, 3 runs (6 atoms, 576 k-points): from 5 s (bands at 363 k-points) to 17 s (bands at 320 k-points) on 16 vCPUs, summing to 27 s.", "BoltzTraP2, band interpolation and Boltzmann transport, 3 runs (6 atoms, 5 bands): from 5 s (152 irreducible k-points) to 7 s (363 irreducible k-points) on 4 vCPUs (Intel Xeon), summing to 18 s.", "Together these used 11 vCPU-minutes."]}}